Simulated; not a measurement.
{"formula": "Sc2FeAl8", "space_group": "P4/mmm", "property": "relaxed structure and formation energy", "method": {"name": "r²SCAN", "program": "dft", "known_error": "On magnetic metals in our tests, it missed measured formation enthalpies by 0.08 eV per atom and volumes by 2% on average. Its competing phases and elements may have used one too. Put on one zero, their energies agreed within 0.13 meV per atom in nine of ten, but about one magnetic run in fifty ended in another state."}, "notes": ["A learned potential took the relaxation's first steps, and DFT finished it. No distortion of lower symmetry was looked for, except any that an order of spins or orbitals brings, so the crystal may be unstable against one.", "The hull is built from a list of measured and predicted phases of these elements, in the same method. Most of those were relaxed by a learned potential and then loosely by DFT, which in a few left the potential's cell as it was.", "In our tests the cohesive energies of 22 transition metals missed by 0.4 eV per atom on average, and a compound carries its elements' errors in proportion.", "The states at the Fermi level are averaged over about 0.1 eV.", "A label such as Al1 counts that element's sites, in the structure's order.", "The formation energy is relative to hcp Sc (ferromagnetic in r²SCAN, unlike the real metal; the moments lower that metal by about 40 meV per Sc atom), ferromagnetic bcc Fe and fcc Al.", "Our list of phases has no other structure of this formula, so none was compared.", "r²SCAN puts the magnetic metals Cr, Fe and Co too low in energy beside many of their compounds, so one that has been made can seem unstable, most of all where that element is among its competing phases. In our tests, the formation energies of CoSb, Co₂P, Zr₂Co, HfCo₂, FeGe, FeSi and Cr₃Si lay about 0.1 to 0.2 eV per atom above measured ones, but those of Pt's alloys with Cr or Fe (CrPt₃, FePt, FePt₃ and Fe₃Pt) lay about as far below.", "r²SCAN can give a metal moments that are too large, or that the real one lacks, and can choose the wrong order."], "values": {"formation_energy_eV_per_atom": -0.41, "energy_above_hull_meV_per_atom": 13, "cohesive_energy_eV_per_atom": 4.18, "band_gap_eV": 0.0, "states_at_fermi_level_per_eV_per_atom": 0.3, "unenhanced_sommerfeld_coefficient_mJ_per_K2_per_mol_of_atoms": 0.7, "density_g_per_cm3": 3.3, "volume_Å3_per_atom": 16.56, "magnetic_order": "antiferromagnetic", "kind_of_order_is_decided_in_this_method": true, "net_moment_μB_per_formula_unit": 0.0, "dimensions_of_bonding": 3, "is_polar": false, "nearest_neighbours_Å": {"Fe–Al": 2.44, "Al–Al": 2.62, "Sc–Al": 2.89}, "neighbours": {"Sc": "12 Al (4 at 2.89, 4 at 2.90 and 4 at 2.91 Å) [cuboctahedron]", "Fe": "8 Al at 2.44 Å [cube]", "Al1": "8 Al (4 at 2.90 and 4 at 2.91 Å) and 4 Sc at 2.90 Å [cuboctahedron]", "Al2": "8 Al (4 at 2.89 and 4 at 2.90 Å) and 4 Sc at 2.91 Å [cuboctahedron]", "Al3": "2 Fe at 2.44 Å, 7 Al (1 at 2.62, 2 at 2.89 and 4 at 2.91 Å) and 2 Sc at 2.89 Å"}, "shortest_distances_of_other_pairs_Å": {"Sc–Fe": 3.34}, "lowest_mixture_of_other_formulas": [{"formula": "ScAl3", "space_group": "Pm-3m", "share_of_atoms": 0.67, "formation_energy_eV_per_atom": -0.481, "structure_is_from": "the Materials Project"}, {"formula": "ScFe4Al8", "space_group": "I4/mmm", "share_of_atoms": 0.185, "formation_energy_eV_per_atom": -0.369, "structure_is_from": "the Materials Project"}, {"formula": "Fe4Al13", "space_group": "C2/m", "share_of_atoms": 0.145, "formation_energy_eV_per_atom": -0.221, "structure_is_from": "the Materials Project"}], "energy_above_that_mixture_meV_per_atom": 13}, "structure": {"cell": {"a": 4.109, "c": 10.79}, "sites": [["Sc", "2g", 0, 0, 0.3099], ["Fe", "1a", 0, 0, 0], ["Al", "2e", 0, 0.5, 0.5], ["Al", "2h", 0.5, 0.5, 0.3105], ["Al", "4i", 0, 0.5, 0.1216]], "relaxed_in": "r²SCAN", "before_relaxation": {"source": "a calculated one, made by putting other elements into a structure from the Materials Project or the Crystallography Open Database and relaxing it with the learned potential PET-OMat", "space_group": "P4/mmm", "cell": {"a": 4.12, "c": 10.829}, "sites": [["Sc", "2g", 0, 0, 0.3087], ["Fe", "1a", 0, 0, 0], ["Al", "2e", 0, 0.5, 0.5], ["Al", "2h", 0.5, 0.5, 0.3101], ["Al", "4i", 0, 0.5, 0.1199]]}}, "notes_on_the_results": {"notes": ["The relaxed crystal is itself among the listed phases, one from Alexandria."]}, "run_times": {"relaxation_and_ground_state": ["r²SCAN single point, 5 runs (11 atoms): from 9 s (486 k-points) to 20 s (64 k-points, spin-polarised) on 4 vCPUs (AMD EPYC), summing to 60 s.", "r²SCAN single point, 4 runs (22 atoms, spin-polarised): from 9 s to 14 s (both of those: 128 k-points, light settings) on 16 vCPUs (AMD EPYC), summing to 48 s.", "r²SCAN relaxation, 8 runs: from 9 s (11 atoms, 486 k-points, 4 steps) to 17 s (11 atoms, 200 k-points, spin-polarised, 6 steps) on 16 vCPUs (AMD EPYC), summing to 1.9 min.", "r²SCAN single point with band energies (22 atoms, 243 k-points, bands at 65 k-points, spin-polarised): 21 s on 16 vCPUs (AMD EPYC).", "Together these used 53 vCPU-minutes."]}}